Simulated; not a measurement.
{"defect": "a vacancy of Si", "place": "8.0 Å into the Si₀.₅Ge₀.₅ from interface 1, relaxed Si₀.₅Ge₀.₅(001) under SiO₂", "stack": "SiO₂ on relaxed Si₀.₅Ge₀.₅(001)", "series": ["the vacancy at site 62 in a stack of SiO₂ on relaxed Si₀.₅Ge₀.₅(001), and in stacks of the same bonding, by the channel's share of Ge"], "model": "The clean cell has 212 atoms and is 11.1 × 11.1 Å in the plane. It repeats 18 Å of Si₀.₅Ge₀.₅ and 12 Å of amorphous SiO₂, with no vacuum. In the plane the Si₀.₅Ge₀.₅ has r²SCAN's lattice constant (a = 5.550 Å). The alloy is ordered, but its atoms that bond to the film's anions are all Si, and those that bear H are Ge. Its band edges are those of a 16-atom cell, which in r²SCAN lay within 0.06 eV (about 10% of the gap) of the mean of six random 64-atom ones. The film is one small, fully bonded network of about 2.2 g/cm³, which stands in for the glass. The channel's atoms with one, two and three bonds to O number 5, 2 and 1 at interface 1, and 4, 3 and 2 at interface 2. The cell is one of 48 networks that were annealed by switching bonds under a model of springs, with four H atoms on chosen sorts of site. The learned potential PET-MAD relaxed the lowest, and r²SCAN chose among eight for a low energy, a clean gap, a small field in the channel and a usual density. The cell was aged until 47 anneals and pushes with PET-MAD proposed nothing that r²SCAN put 0.01 eV lower. r²SCAN then relaxed its atoms and its period. A real interface has many local structures, and this is only one.", "method": "Plane-wave PAW DFT in our DFT code, with waves that fade out about a cutoff of 510 eV and end at 561, the one k-point (¼, ¼, ¼) and 0.01 eV of Gaussian smearing. The meta-GGA r²SCAN and the screened hybrid HSE06 each relaxed all the atoms, at a fixed lattice. The learned potential PET-MAD, which knows no charge, relaxed 66 starts near this site and proposed 22 forms. Rough neutral single points, and then the relaxed states' orbitals, suggested which charges could be stable with the Fermi level between about -0.2 and 1.2 eV on HSE06's scale below. No charge past ±4 was tried, nor past ±2 in a cell that differs from the clean one only by an O atom or an added H. r²SCAN relaxed the likeliest forms, and some that were built by rule, with the charge +4, +3, +2, +1, 0, −1, −2, −3 or −4. In each charge that it held, it also relaxed any new form among the lowest two that another learned potential found from those forms and 32 or more distortions. That search had two rounds, whose starts and forms are counted together, repeats included. The second had more and other distortions, and handed up to twice as many forms to r²SCAN. HSE06 relaxed the lowest of them and further starts, with the charge +2, +1, 0, −1, −2, −3 or −4. Each charge's lowest state was then solved again, in every functional, with a free spin and a search for lower electronic states. A charge counts only if it stays at the defect. Its periodic images are removed by this study's own solution of Komsa and Pasquarello's model, with a Gaussian charge and a fitted dipole between layers of calculated permittivity, lined up at the far atoms. As a check, HSE06 relaxed each state again in a cell of twice the area, without that search. A layer's band edges are calculated apart, in the same functional on a k-mesh, and lined up by the potential at its inner atoms. They are the bulk material's, and lack a thin layer's confinement, though a monolayer's are those of the lone sheet. A crystal's have r²SCAN's shift from spin–orbit coupling, which nothing else has, and a glass's lie in the tails of its bands. No energy has vibrations or temperature.", "known_errors": "Against 10 measured levels of dangling bonds at Si and SiC under SiO₂, HSE06 was 0.58 eV off on average (28% of the gap). That failed our check, as it did no better between like cases than predicting no change. On Si its +1/0 levels were on average 0.31 eV too low (28%), and its 0/−1 levels 0.13 eV too high (12%). On SiC those of a C adatom over a second-layer C, which may not be the measured centre, were 2.01 eV too high (62%). Against 46 measured levels of main-group defects in bulk crystals, placed in the middle of such stacks' channels, HSE06 gave a value for 43, and was 0.13 eV off on average (7% of the gap). That missed our marks, but beat predicting no change between like cases. Against 24 measured levels of transition metals placed likewise, HSE06 was 0.18 eV off on average (13% of the gap). That passed our check. Against 9 measured levels in insulators, which are less surely assigned, HSE06 gave a value for 7, and was 0.54 eV off on average (8% of the insulator's calculated gap), mostly too low. That missed our marks, but beat predicting no change between like cases. Against 36 measured valence offsets at insulators, HSE06 was 0.73 eV off on average (36% of their size), mostly too low. That missed our marks, but beat predicting no change between like cases. HSE06's isotropic hyperfine couplings were a median of 22% from 9 measured ones. That missed our marks, but beat predicting no change between like cases. This stack's HSE06 barrier for electrons from Si₀.₅Ge₀.₅ into amorphous SiO₂, as a mean over its interfaces, is 0.82 eV (27%) under one laboratory's measurement. A 4×4 k-mesh moved r²SCAN's formation energies of seven defects by up to 0.03 eV (about 1%) in a stack on Si that is 12 Å wide, and a Si vacancy's by 0.18 eV (about 5%) in one of 11 Å. The search for forms had one round unless the method says two, and it can miss a lower one, above all in a glass. After one round, a harder search put some charge over 0.1 eV lower in r²SCAN in 18 of 70 random defects, by 0.55 eV on average (19% of those formation energies) and up to 1.3. After two, a third round did so in 8 of 50 others, by 0.47 eV on average (23% of those formation energies) and up to 1.0. A state with fewer than two unpaired electrons had our DFT code's light search for lower electronic states, and its standard one lowered none of 180 such states. In 139 defects, VASP's r²SCAN levels on the same structures differed by 0.02 eV on average (0.8% of the first layer's HSE06 gap).", "notes": ["In HSE06's charge −4 every held start rebonded, so that the defect left the site at which it was made, or spread into the glass. A level to a charge that stayed includes that rearrangement, which needn't be undone when the carrier returns.", "In r²SCAN charge −3 lies 0.21 eV lower, by its relaxation alone, once the defect has moved to a site nearby, which isn't counted here.", "A cell of twice the area moves HSE06's energy of charge +1 by +0.15 eV, −1 by +0.16 eV and −4 by +0.16 eV, so the values aren't converged to better than that.", "HSE06's charge 0 has opposed spins, and is a broken-symmetry state.", "At a level outside the gap of Si₀.₅Ge₀.₅, one of the two charges would in time give its carrier to those bands. It stays at the defect here, since this thin cell's gap is wider or its own atoms hold it.", "In HISS charge 0 has another spin than in HSE06.", "In r²SCAN charge 0 has another spin than in HSE06."], "conventions": "Edges, levels and orbitals count from each functional's own valence edge of Si₀.₅Ge₀.₅, where that layer comes nearest to the defect. A formation energy has the Fermi level there, and exchanges atoms with Si. A solid element has its r²SCAN structure, a dense k-mesh, and no spin unless it's Cr, Mn, Fe, Co or Ni. Atoms keep their numbers in the clean stack. The near atoms' places count from the defect's centre, with z across the layers. Each is at its periodic image nearest that, so a bond may cross the cell's edge. An IAO charge is an atom's charge in our DFT code's intrinsic atomic orbitals. A distortion includes any shift of whole layers against each other, which so small a cell can exaggerate.", "the_site_in_the_clean_stack_in_HSE06": {"atoms": [{"atom": "Si62", "bonds_angstrom": ["Si 2.362", "Si 2.370", "Ge 2.393", "Ge 2.396"], "bond_angles_degrees": [107.2, 108.6, 109.1, 110.3, 110.5, 111.2], "iao_charge": 0.04}], "distances_between_its_neighbours_angstrom": [3.83, 3.88, 3.89, 3.89, 3.91, 3.92]}, "band_edges_eV": {"HSE06": {"Si₀.₅Ge₀.₅": {"valence": 0.0, "conduction": 0.93}, "amorphous SiO₂": {"valence": -4.29, "conduction": 3.18}}, "HISS": {"Si₀.₅Ge₀.₅": {"valence": 0.0, "conduction": 1.18}, "amorphous SiO₂": {"valence": -4.84, "conduction": 3.7}}, "TASK": {"Si₀.₅Ge₀.₅": {"valence": 0.0, "conduction": 0.9}, "amorphous SiO₂": {"valence": -4.04, "conduction": 4.46}}, "r²SCAN": {"Si₀.₅Ge₀.₅": {"valence": 0.0, "conduction": 0.6}, "amorphous SiO₂": {"valence": -3.67, "conduction": 2.7}}, "G₀W₀ from HSE06, in the bulk crystal, on HSE06's scale, with no like correction to the defect's levels": {"known_error": "G₀W₀'s edges aren't shown to be better than the hybrids'. It has no vertex terms or vibrations, its gap of Si is 1.41 eV, or 26% over the 1.12 measured at room temperature, and a start from r²SCAN made seven crystals' gaps 6 to 15% narrower.", "Si₀.₅Ge₀.₅": {"valence": -0.55, "conduction": 0.62}}}, "lowest held charges as the Fermi level rises through the gap of Si₀.₅Ge₀.₅": {"HSE06": ["0", "−1", "−2"], "HISS": ["+1", "0", "−1", "−2"], "TASK": ["0", "−1", "−2"], "r²SCAN": ["0", "−1", "−2"]}, "charge_transition_levels": [{"charges": "+1/0", "eV": {"HSE06": -0.04, "HISS": 0.06, "TASK": -0.2, "r²SCAN": -0.19}, "against Si₀.₅Ge₀.₅": {"under the valence edge": ["HSE06", "TASK", "r²SCAN"], "in the gap": ["HISS"]}, "in_HSE06": {"both_charges_can_be_the_lowest": true, "mass_weighted_distortion_angstrom_root_u": 2.2, "from the edges of Si₀.₅Ge₀.₅, eV": {"over_valence": -0.04, "under_conduction": 0.96}, "from the edges of amorphous SiO₂, eV": {"over_valence": 4.25, "under_conduction": 3.22}, "at the fixed atoms of charge +1": {"vertical_level_eV": 0.1, "relaxation_energy_eV": 0.13}, "at the fixed atoms of charge 0": {"vertical_level_eV": -0.15, "relaxation_energy_eV": 0.12}, "eV in a cell of twice the area": -0.17}}, {"charges": "0/−1", "eV": {"HSE06": 0.28, "HISS": 0.71, "TASK": 0.17, "r²SCAN": 0.09}, "against Si₀.₅Ge₀.₅": {"in the gap": ["HSE06", "HISS", "TASK", "r²SCAN"]}, "in_HSE06": {"both_charges_can_be_the_lowest": true, "mass_weighted_distortion_angstrom_root_u": 7.5, "from the edges of Si₀.₅Ge₀.₅, eV": {"over_valence": 0.28, "under_conduction": 0.65}, "from the edges of amorphous SiO₂, eV": {"over_valence": 4.57, "under_conduction": 2.9}, "at the fixed atoms of charge 0": {"vertical_level_eV": 0.5, "relaxation_energy_eV": 0.22}, "at the fixed atoms of charge −1": {"vertical_level_eV": 0.09, "relaxation_energy_eV": 0.2}, "eV in a cell of twice the area": 0.42}}, {"charges": "−1/−2", "eV": {"HSE06": 0.57, "HISS": 0.84, "TASK": 0.41, "r²SCAN": 0.4}, "against Si₀.₅Ge₀.₅": {"in the gap": ["HSE06", "HISS", "TASK", "r²SCAN"]}, "in_HSE06": {"both_charges_can_be_the_lowest": true, "note": "The two charges differ in their bonds, so the distortion and any relaxation energy include that rebonding, which may have a barrier.", "from the edges of Si₀.₅Ge₀.₅, eV": {"over_valence": 0.57, "under_conduction": 0.36}, "from the edges of amorphous SiO₂, eV": {"over_valence": 4.86, "under_conduction": 2.61}, "at the fixed atoms of charge −1": {"vertical_level_eV": 0.78, "relaxation_energy_eV": 0.21}, "at the fixed atoms of charge −2": {"vertical_level_eV": 0.29, "relaxation_energy_eV": 0.28}, "eV in a cell of twice the area": 0.52}}, {"charges": "−2/−3", "eV": {"HSE06": 1.04, "HISS": 1.3, "TASK": 1.17, "r²SCAN": 0.8}, "against Si₀.₅Ge₀.₅": {"over the conduction edge": ["HSE06", "HISS", "TASK", "r²SCAN"]}, "in_HSE06": {"both_charges_can_be_the_lowest": true, "note": "The two charges differ in their bonds, so the distortion and any relaxation energy include that rebonding, which may have a barrier.", "from the edges of Si₀.₅Ge₀.₅, eV": {"over_valence": 1.04, "under_conduction": -0.11}, "from the edges of amorphous SiO₂, eV": {"over_valence": 5.33, "under_conduction": 2.14}, "at the fixed atoms of charge −2": {"vertical_level_eV": 1.35, "relaxation_energy_eV": 0.31}, "at the fixed atoms of charge −3": {"vertical_level_eV": 0.89, "relaxation_energy_eV": 0.16}, "eV in a cell of twice the area": 1.05}}, {"charges": "−3/−4", "eV": {"HSE06": 1.1, "HISS": 1.39, "TASK": 1.04, "r²SCAN": 0.87}, "against Si₀.₅Ge₀.₅": {"over the conduction edge": ["HSE06", "HISS", "TASK", "r²SCAN"]}, "in_HSE06": {"both_charges_can_be_the_lowest": true, "mass_weighted_distortion_angstrom_root_u": 12.0, "note": "The two charges differ in their bonds, so the distortion and any relaxation energy include that rebonding, which may have a barrier.", "from the edges of Si₀.₅Ge₀.₅, eV": {"over_valence": 1.1, "under_conduction": -0.17}, "from the edges of amorphous SiO₂, eV": {"over_valence": 5.39, "under_conduction": 2.08}, "at the fixed atoms of charge −3": {"vertical_level_eV": 1.52}, "at the fixed atoms of charge −4": {"vertical_level_eV": 1.21}, "eV in a cell of twice the area": 1.14}}], "U = E(q+1) + E(q−1) − 2E(q), in eV, by q": {"+1": {"r²SCAN": 0.4}, "0": {"HSE06": 0.32, "HISS": 0.65, "TASK": 0.38, "r²SCAN": 0.27}, "−1": {"HSE06": 0.29, "HISS": 0.14, "TASK": 0.24, "r²SCAN": 0.31}, "−2": {"HSE06": 0.47, "HISS": 0.46, "TASK": 0.76, "r²SCAN": 0.4}}, "charge_states": [{"charge": "+1", "formation_energy_eV": {"HSE06": 3.77, "HISS": 4.07, "r²SCAN": 3.74}, "in_HSE06": {"net_spin_moment_mu_B": 1, "atoms": [{"atom": "Si70", "bonds_angstrom": {"Si80": 2.341, "Ge59": 2.381, "Ge73": 2.391}, "bond_angles_degrees": [108.9, 109.8, 110.0], "iao_charge": 0.0, "iao_charge_in_the_clean_stack": 0.04}, {"atom": "Si53", "bonds_angstrom": {"Si48": 2.333, "Ge63": 2.375, "Ge45": 2.376}, "bond_angles_degrees": [114.0, 114.1, 117.4], "iao_charge": 0.16, "iao_charge_in_the_clean_stack": 0.04}, {"atom": "Ge54", "bonds_angstrom": {"Si46": 2.436, "Ge57": 2.499, "Ge41": 2.559}, "bond_angles_degrees": [99.1, 102.7, 105.7], "iao_charge": -0.03, "iao_charge_in_the_clean_stack": -0.04}, {"atom": "Ge69", "bonds_angstrom": {"Si78": 2.451, "Ge61": 2.48, "Ge77": 2.561}, "bond_angles_degrees": [101.4, 102.6, 105.0], "iao_charge": -0.03, "iao_charge_in_the_clean_stack": -0.04}], "distances_across_the_defect_angstrom": {"Ge54–Ge69": 3.05, "Si70–Ge69": 3.67, "Si70–Ge54": 3.75, "Si53–Ge54": 3.91, "Si53–Ge69": 3.94, "Si70–Si53": 4.25}, "largest_move_of_a_host_atom_angstrom": {"within 5 Å": 0.43, "beyond": 0.17}, "hirshfeld_spins": {"Si70": 0.46}, "hyperfine_couplings_MHz": [{"atom": "Si70", "isotope": "Si-29", "isotropic": -314.9, "principal_values": [-428.8, -258.4, -257.6]}, {"atom": "Ge69", "isotope": "Ge-73", "isotropic": -57.5, "principal_values": [-62.2, -55.9, -54.3]}, {"atom": "Ge61", "isotope": "Ge-73", "isotropic": -25.3, "principal_values": [-28.6, -23.8, -23.4]}, {"atom": "Ge67", "isotope": "Ge-73", "isotropic": -22.9, "principal_values": [-27.1, -21.1, -20.6]}], "localised_orbitals": [{"eV": -0.63, "spin": "up", "filling": 1.0, "share_on_the_near_atoms": 0.52, "largest_shares": {"Si70": 0.24, "Ge69": 0.06, "Ge61": 0.04, "Ge67": 0.04}}, {"eV": 0.12, "spin": "down", "filling": 0.0, "share_on_the_near_atoms": 0.61, "largest_shares": {"Si53": 0.21, "Ge69": 0.12, "Si78": 0.04, "Si70": 0.04}}, {"eV": 0.15, "spin": "up", "filling": 0.0, "share_on_the_near_atoms": 0.6, "largest_shares": {"Si53": 0.22, "Ge69": 0.11, "Ge54": 0.05, "Si78": 0.04}}, {"eV": 0.39, "spin": "up", "filling": 0.0, "share_on_the_near_atoms": 0.63, "largest_shares": {"Ge54": 0.16, "Si53": 0.15, "Ge69": 0.07, "Ge77": 0.05}}], "included_correction_for_periodic_images_eV": 0.01, "near_atoms_angstrom": {"Ge54": [1.04, -1.37, -1.09], "Ge69": [-1.07, -1.34, 1.11], "Si70": [1.4, 1.36, 1.45], "Si53": [-1.57, 1.5, -1.57], "Ge41": [2.6, 0.0, -2.59], "Ge77": [-2.57, 0.08, 2.63], "Si80": [0.0, 2.71, 2.76], "Ge59": [2.75, 2.72, 0.04], "Si78": [0.08, -2.79, 2.72], "Si48": [0.0, 2.75, -2.76], "Ge57": [2.74, -2.79, 0.06], "Si46": [-0.07, -2.84, -2.69], "Ge61": [-2.73, -2.8, 0.0], "Ge63": [-2.8, 2.75, 0.03], "Ge73": [2.82, 0.06, 2.86], "Ge45": [-2.89, -0.05, -2.8], "Si38": [1.34, 1.37, -4.1]}}, "change of HSE06's formation energy in a cell of twice the area, eV": 0.15}, {"charge": "0", "formation_energy_eV": {"HSE06": 3.73, "HISS": 4.13, "r²SCAN": 3.55}, "in_HSE06": {"net_spin_moment_mu_B": 0, "atoms": [{"atom": "Si70", "bonds_angstrom": {"Si80": 2.345, "Ge73": 2.388, "Ge59": 2.391}, "bond_angles_degrees": [108.6, 108.7, 110.1], "iao_charge": 0.01, "iao_charge_in_the_clean_stack": 0.04}, {"atom": "Si53", "bonds_angstrom": {"Si48": 2.344, "Ge45": 2.393, "Ge63": 2.406}, "bond_angles_degrees": [107.5, 108.5, 112.1], "iao_charge": -0.01, "iao_charge_in_the_clean_stack": 0.04}, {"atom": "Ge54", "bonds_angstrom": {"Si46": 2.443, "Ge57": 2.493, "Ge41": 2.562}, "bond_angles_degrees": [99.4, 102.3, 105.6], "iao_charge": 0.0, "iao_charge_in_the_clean_stack": -0.04}, {"atom": "Ge69", "bonds_angstrom": {"Si78": 2.445, "Ge61": 2.496, "Ge77": 2.568}, "bond_angles_degrees": [99.3, 102.5, 104.4], "iao_charge": -0.05, "iao_charge_in_the_clean_stack": -0.04}], "distances_across_the_defect_angstrom": {"Ge54–Ge69": 3.0, "Si70–Ge69": 3.6, "Si53–Ge54": 3.66, "Si70–Ge54": 3.7, "Si53–Ge69": 3.74, "Si70–Si53": 4.03}, "largest_move_of_a_host_atom_angstrom": {"within 5 Å": 0.45, "beyond": 0.18}, "hirshfeld_spins": {"Si70": 0.45, "Si53": -0.41}, "localised_orbitals": [{"eV": -0.39, "spin": "up", "filling": 1.0, "share_on_the_near_atoms": 0.51, "largest_shares": {"Si70": 0.23, "Ge69": 0.06, "Ge61": 0.04, "Ge67": 0.04}}, {"eV": -0.17, "spin": "down", "filling": 1.0, "share_on_the_near_atoms": 0.52, "largest_shares": {"Si53": 0.19, "Ge69": 0.08, "Si78": 0.04, "Ge52": 0.04}}, {"eV": 0.53, "spin": "up", "filling": 0.0, "share_on_the_near_atoms": 0.61, "largest_shares": {"Ge69": 0.16, "Ge54": 0.11, "Si53": 0.06, "Ge41": 0.06}}, {"eV": 0.56, "spin": "down", "filling": 0.0, "share_on_the_near_atoms": 0.62, "largest_shares": {"Ge54": 0.13, "Ge69": 0.11, "Si70": 0.1, "Ge41": 0.05}}, {"eV": 0.69, "spin": "down", "filling": 0.0, "share_on_the_near_atoms": 0.63, "largest_shares": {"Si70": 0.27, "Ge54": 0.09, "Si46": 0.05, "Si80": 0.04}}], "included_correction_for_periodic_images_eV": 0.0, "near_atoms_angstrom": {"Ge54": [1.03, -1.35, -1.08], "Ge69": [-1.01, -1.34, 1.11], "Si70": [1.39, 1.32, 1.45], "Si53": [-1.41, 1.35, -1.46], "Ge77": [-2.56, 0.07, 2.61], "Ge41": [2.59, 0.01, -2.58], "Si80": [0.0, 2.7, 2.74], "Ge59": [2.73, 2.71, 0.04], "Ge61": [-2.72, -2.78, 0.0], "Ge57": [2.72, -2.78, 0.07], "Ge63": [-2.78, 2.72, -0.03], "Si46": [-0.08, -2.82, -2.68], "Si48": [-0.06, 2.75, -2.76], "Si78": [0.08, -2.82, 2.73], "Ge45": [-2.87, 0.01, -2.79], "Ge73": [2.83, 0.05, 2.86], "Si38": [1.32, 1.39, -4.08]}}, "change of HSE06's formation energy in a cell of twice the area, eV": 0.02, "higher_forms_without_the_electronic_search": {"HSE06": [{"eV_higher": 0.04, "net_spin_moment_mu_B": 0}], "r²SCAN": [{"eV_higher": 0.06, "net_spin_moment_mu_B": 0}]}}, {"charge": "−1", "formation_energy_eV": {"HSE06": 4.01, "HISS": 4.84, "r²SCAN": 3.64}, "in_HSE06": {"net_spin_moment_mu_B": 1, "atoms": [{"atom": "Si70", "bonds_angstrom": {"Si80": 2.369, "Ge73": 2.413, "Ge59": 2.485}, "bond_angles_degrees": [99.8, 101.9, 105.8], "iao_charge": -0.04, "iao_charge_in_the_clean_stack": 0.04}, {"atom": "Si53", "bonds_angstrom": {"Si48": 2.363, "Ge45": 2.411, "Ge63": 2.524}, "bond_angles_degrees": [100.5, 102.7, 110.3], "iao_charge": 0.03, "iao_charge_in_the_clean_stack": 0.04}, {"atom": "Ge54", "bonds_angstrom": {"Si46": 2.427, "Ge41": 2.47, "Ge57": 2.604}, "bond_angles_degrees": [98.5, 99.2, 108.1], "iao_charge": -0.02, "iao_charge_in_the_clean_stack": -0.04}, {"atom": "Ge69", "bonds_angstrom": {"Si78": 2.444, "Ge77": 2.499, "Ge61": 2.601}, "bond_angles_degrees": [96.2, 97.0, 104.6], "iao_charge": -0.13, "iao_charge_in_the_clean_stack": -0.04}], "distances_across_the_defect_angstrom": {"Si70–Ge69": 3.04, "Si53–Ge54": 3.15, "Ge54–Ge69": 3.35, "Si53–Ge69": 3.56, "Si70–Ge54": 3.56, "Si70–Si53": 3.66}, "largest_move_of_a_host_atom_angstrom": {"within 5 Å": 0.48, "beyond": 0.08}, "hirshfeld_spins": {"Si70": 0.25, "Ge69": 0.15, "Ge61": 0.07, "Ge59": 0.05}, "hyperfine_couplings_MHz": [{"atom": "Si70", "isotope": "Si-29", "isotropic": -446.1, "principal_values": [-498.1, -421.9, -418.1]}, {"atom": "Ge69", "isotope": "Ge-73", "isotropic": -217.6, "principal_values": [-228.6, -214.0, -210.3]}, {"atom": "Si68", "isotope": "Si-29", "isotropic": -69.1, "principal_values": [-77.1, -66.3, -64.0]}, {"atom": "Ge61", "isotope": "Ge-73", "isotropic": -61.5, "principal_values": [-67.5, -59.3, -57.6]}], "localised_orbitals": [{"eV": -0.09, "spin": "up", "filling": 1.0, "share_on_the_near_atoms": 0.47, "largest_shares": {"Si70": 0.09, "Ge54": 0.07, "Si53": 0.06, "Ge69": 0.04}}, {"eV": 0.02, "spin": "down", "filling": 1.0, "share_on_the_near_atoms": 0.52, "largest_shares": {"Ge69": 0.09, "Ge54": 0.06, "Si70": 0.06, "Si53": 0.06}}, {"eV": 0.11, "spin": "up", "filling": 1.0, "share_on_the_near_atoms": 0.6, "largest_shares": {"Ge69": 0.17, "Si70": 0.14, "Ge61": 0.07, "Ge59": 0.05}}, {"eV": 0.78, "spin": "down", "filling": 0.0, "share_on_the_near_atoms": 0.6, "largest_shares": {"Si70": 0.2, "Ge69": 0.13, "Ge61": 0.07, "Ge59": 0.05}}, {"eV": 0.92, "spin": "up", "filling": 0.0, "share_on_the_near_atoms": 0.64, "largest_shares": {"Si53": 0.19, "Ge54": 0.17, "Ge57": 0.08, "Ge63": 0.05}}, {"eV": 0.93, "spin": "down", "filling": 0.0, "share_on_the_near_atoms": 0.64, "largest_shares": {"Si53": 0.19, "Ge54": 0.17, "Ge57": 0.07, "Ge63": 0.05}}], "included_correction_for_periodic_images_eV": 0.03, "near_atoms_angstrom": {"Ge69": [-0.99, -1.08, 1.32], "Ge54": [1.02, -1.12, -1.36], "Si70": [1.12, 1.11, 1.41], "Si53": [-1.17, 1.14, -1.45], "Ge59": [2.62, 2.59, 0.09], "Ge63": [-2.66, 2.59, -0.03], "Ge57": [2.62, -2.66, 0.01], "Ge61": [-2.63, -2.67, 0.1], "Si80": [-0.03, 2.67, 2.76], "Ge77": [-2.68, 0.07, 2.75], "Ge41": [2.72, 0.03, -2.73], "Si48": [0.0, 2.72, -2.77], "Si46": [-0.04, -2.81, -2.74], "Si78": [0.0, -2.78, 2.78], "Ge73": [2.75, 0.06, 2.85], "Ge45": [-2.81, -0.01, -2.79], "Si38": [1.39, 1.42, -4.15]}}, "change of HSE06's formation energy in a cell of twice the area, eV": 0.16}, {"charge": "−2", "formation_energy_eV": {"HSE06": 4.58, "HISS": 5.68, "r²SCAN": 4.04}, "in_HSE06": {"net_spin_moment_mu_B": 0, "atoms": [{"atom": "Si70", "bonds_angstrom": {"Si80": 2.368, "Ge59": 2.407, "Ge73": 2.482, "Si53": 2.555}, "bond_angles_degrees": [99.5, 102.2, 103.6, 107.4, 109.1, 133.4], "iao_charge": -0.02, "iao_charge_in_the_clean_stack": 0.04}, {"atom": "Si53", "bonds_angstrom": {"Si70": 2.555, "Si48": 2.625, "Ge54": 2.635, "Ge69": 2.688}, "bond_angles_degrees": [83.4, 83.7, 89.9, 97.8, 100.9, 175.3], "iao_charge": 0.15, "iao_charge_in_the_clean_stack": 0.04}, {"atom": "Ge54", "bonds_angstrom": {"Si46": 2.415, "Ge41": 2.444, "Ge57": 2.556, "Si53": 2.635}, "bond_angles_degrees": [99.3, 99.7, 104.8, 110.1, 111.6, 130.1], "iao_charge": -0.08, "iao_charge_in_the_clean_stack": -0.04}, {"atom": "Ge69", "bonds_angstrom": {"Ge77": 2.472, "Ge61": 2.48, "Si78": 2.487, "Si53": 2.688}, "bond_angles_degrees": [98.3, 103.4, 105.5, 105.7, 108.3, 133.1], "iao_charge": -0.12, "iao_charge_in_the_clean_stack": -0.04}, {"atom": "Ge45", "bonds_angstrom": {"Ge50": 2.457, "Ge37": 2.468, "Si34": 2.487}, "bond_angles_degrees": [98.1, 102.1, 103.3], "iao_charge": -0.16, "iao_charge_in_the_clean_stack": -0.04}, {"atom": "Ge63", "bonds_angstrom": {"Si66": 2.408, "Ge71": 2.448, "Ge52": 2.549}, "bond_angles_degrees": [99.0, 99.0, 107.2], "iao_charge": -0.11, "iao_charge_in_the_clean_stack": -0.04}], "distances_across_the_defect_angstrom": {"Si70–Si53": 2.56, "Si53–Ge54": 2.64, "Si53–Ge69": 2.69, "Si70–Ge69": 3.49, "Ge54–Ge69": 3.55, "Si70–Ge54": 3.67}, "new_bonds_angstrom": {"Si53–Ge54": 2.64, "Si53–Ge69": 2.69, "Si53–Si70": 2.56}, "broken_bonds_angstrom": {"Ge45–Si53": 2.84, "Si53–Ge63": 2.79}, "largest_move_of_a_host_atom_angstrom": {"within 5 Å": 1.29, "beyond": 0.25}, "localised_orbitals": [{"eV": 0.11, "spin": "both", "filling": 1.0, "share_on_the_near_atoms": 0.5, "largest_shares": {"Ge45": 0.12, "Ge69": 0.09, "Si48": 0.07, "Si70": 0.07}}, {"eV": 0.33, "spin": "both", "filling": 1.0, "share_on_the_near_atoms": 0.47, "largest_shares": {"Ge63": 0.11, "Ge54": 0.08, "Ge45": 0.04, "Si53": 0.04}}, {"eV": 1.36, "spin": "both", "filling": 0.0, "share_on_the_near_atoms": 0.54, "largest_shares": {"Si53": 0.12, "Ge63": 0.07, "Si48": 0.05, "Ge54": 0.05}}], "included_correction_for_periodic_images_eV": 0.12, "near_atoms_angstrom": {"Si53": [-0.53, 0.72, -0.65], "Ge69": [-1.31, -1.11, 1.16], "Si70": [1.11, 1.4, 1.18], "Ge54": [1.13, -1.18, -1.42], "Si48": [0.04, 2.48, -2.51], "Ge63": [-2.57, 2.5, 0.01], "Ge45": [-2.55, 0.06, -2.54], "Ge73": [2.62, 0.12, 2.68], "Si78": [-0.07, -2.68, 2.63], "Ge57": [2.66, -2.69, -0.04], "Ge59": [2.74, 2.74, 0.02], "Si80": [-0.07, 2.77, 2.72], "Ge77": [-2.78, 0.11, 2.73], "Ge61": [-2.77, -2.76, 0.02], "Ge41": [2.81, -0.02, -2.76], "Si46": [0.01, -2.85, -2.76], "Si38": [1.42, 1.38, -4.09], "Ge37": [-1.45, -1.52, -4.08], "Ge50": [-4.19, -1.38, -1.4], "Ge71": [-1.45, 4.18, 1.39], "Si66": [-4.23, 1.43, 1.38], "Si34": [-4.13, 1.29, -4.01], "Ge52": [-4.1, 4.04, -1.33]}}, "change of HSE06's formation energy in a cell of twice the area, eV": 0.11}, {"charge": "−3", "formation_energy_eV": {"HSE06": 5.63, "HISS": 6.98, "r²SCAN": 4.85}, "in_HSE06": {"net_spin_moment_mu_B": 1, "atoms": [{"atom": "Si70", "bonds_angstrom": {"Si80": 2.386, "Ge73": 2.441, "Ge59": 2.45}, "bond_angles_degrees": [96.7, 99.7, 100.6], "iao_charge": -0.12, "iao_charge_in_the_clean_stack": 0.04}, {"atom": "Si53", "bonds_angstrom": {"Si48": 2.37, "Ge45": 2.428, "Ge63": 2.461}, "bond_angles_degrees": [100.7, 103.7, 106.0], "iao_charge": -0.04, "iao_charge_in_the_clean_stack": 0.04}, {"atom": "Ge54", "bonds_angstrom": {"Si46": 2.444, "Ge41": 2.497, "Ge57": 2.542}, "bond_angles_degrees": [97.3, 98.6, 102.6], "iao_charge": -0.09, "iao_charge_in_the_clean_stack": -0.04}, {"atom": "Ge69", "bonds_angstrom": {"Si78": 2.489, "Ge77": 2.55, "Ge61": 2.577}, "bond_angles_degrees": [92.9, 94.2, 99.0], "iao_charge": -0.15, "iao_charge_in_the_clean_stack": -0.04}], "distances_across_the_defect_angstrom": {"Si70–Ge69": 2.96, "Ge54–Ge69": 3.06, "Si53–Ge54": 3.27, "Si53–Ge69": 3.32, "Si70–Ge54": 3.34, "Si70–Si53": 3.43}, "largest_move_of_a_host_atom_angstrom": {"within 5 Å": 0.59, "beyond": 0.08}, "hirshfeld_spins": {"Si53": 0.25, "Ge54": 0.16, "Ge57": 0.08, "Ge63": 0.06}, "hyperfine_couplings_MHz": [{"atom": "Si53", "isotope": "Si-29", "isotropic": -386.9, "principal_values": [-444.6, -359.3, -356.6]}, {"atom": "Ge54", "isotope": "Ge-73", "isotropic": -184.6, "principal_values": [-197.0, -179.3, -177.5]}, {"atom": "Ge57", "isotope": "Ge-73", "isotropic": -21.0, "principal_values": [-30.2, -16.6, -16.1]}, {"atom": "Si51", "isotope": "Si-29", "isotropic": -8.3, "principal_values": [-20.5, -2.3, -2.0]}], "localised_orbitals": [{"eV": 0.71, "spin": "up", "filling": 1.0, "share_on_the_near_atoms": 0.59, "largest_shares": {"Si70": 0.17, "Ge69": 0.11, "Ge61": 0.07, "Ge59": 0.05}}, {"eV": 0.72, "spin": "down", "filling": 1.0, "share_on_the_near_atoms": 0.58, "largest_shares": {"Si70": 0.18, "Ge54": 0.08, "Ge61": 0.05, "Si46": 0.04}}, {"eV": 0.76, "spin": "down", "filling": 1.0, "share_on_the_near_atoms": 0.59, "largest_shares": {"Ge69": 0.17, "Si78": 0.06, "Si70": 0.06, "Si53": 0.05}}, {"eV": 0.9, "spin": "up", "filling": 1.0, "share_on_the_near_atoms": 0.61, "largest_shares": {"Ge54": 0.15, "Si53": 0.13, "Ge57": 0.06, "Ge63": 0.04}}, {"eV": 1.53, "spin": "down", "filling": 0.0, "share_on_the_near_atoms": 0.62, "largest_shares": {"Si53": 0.2, "Ge54": 0.13, "Ge57": 0.07, "Ge63": 0.05}}], "included_correction_for_periodic_images_eV": 0.3, "near_atoms_angstrom": {"Ge69": [-0.95, -1.06, 1.13], "Ge54": [1.04, -1.18, -1.19], "Si70": [1.08, 1.1, 1.25], "Si53": [-1.2, 1.2, -1.3], "Ge59": [2.63, 2.6, 0.1], "Ge77": [-2.65, 0.05, 2.68], "Ge61": [-2.65, -2.71, 0.12], "Ge41": [2.69, -0.04, -2.67], "Si80": [0.01, 2.66, 2.71], "Ge63": [-2.73, 2.66, -0.03], "Ge57": [2.67, -2.72, 0.0], "Si48": [-0.04, 2.7, -2.72], "Si78": [-0.04, -2.76, 2.7], "Ge73": [2.71, 0.11, 2.78], "Ge45": [-2.78, 0.03, -2.72], "Si46": [0.02, -2.81, -2.69], "Si38": [1.38, 1.39, -4.08]}}, "change of HSE06's formation energy in a cell of twice the area, eV": 0.12}, {"charge": "−4", "formation_energy_eV": {"HSE06": 6.73, "HISS": 8.37, "r²SCAN": 5.72}, "in_HSE06": {"net_spin_moment_mu_B": 0, "atoms": [{"atom": "Si70", "bonds_angstrom": {"Si80": 2.365, "Ge73": 2.413, "Ge59": 2.413, "Ge69": 2.491}, "bond_angles_degrees": [104.2, 105.9, 106.8, 107.4, 108.9, 122.8], "iao_charge": 0.01, "iao_charge_in_the_clean_stack": 0.04}, {"atom": "Si53", "bonds_angstrom": {"Si48": 2.377, "Ge63": 2.408, "Ge45": 2.421, "Ge69": 2.492}, "bond_angles_degrees": [104.4, 105.5, 106.2, 107.7, 107.8, 123.7], "iao_charge": 0.01, "iao_charge_in_the_clean_stack": 0.04}, {"atom": "Ge54", "bonds_angstrom": {"Si46": 2.407, "Ge57": 2.45, "Ge41": 2.453, "Ge69": 2.527}, "bond_angles_degrees": [105.2, 105.8, 106.6, 107.2, 108.8, 122.1], "iao_charge": -0.08, "iao_charge_in_the_clean_stack": -0.04}, {"atom": "Ge69", "bonds_angstrom": {"Si70": 2.491, "Si53": 2.492, "Ge54": 2.527}, "bond_angles_degrees": [95.9, 96.1, 96.4], "iao_charge": -0.14, "iao_charge_in_the_clean_stack": -0.04}, {"atom": "Ge61", "bonds_angstrom": {"Si55": 2.484, "Si68": 2.493, "Ge50": 2.555}, "bond_angles_degrees": [92.6, 96.5, 98.3], "iao_charge": -0.14, "iao_charge_in_the_clean_stack": -0.04}, {"atom": "Ge77", "bonds_angstrom": {"Si66": 2.42, "Si85": 2.451, "Ge82": 2.47}, "bond_angles_degrees": [97.9, 98.0, 103.1], "iao_charge": -0.2, "iao_charge_in_the_clean_stack": -0.05}, {"atom": "Si78", "bonds_angstrom": {"Si72": 2.363, "Si87": 2.373, "Ge86": 2.456}, "bond_angles_degrees": [99.8, 101.6, 104.0], "iao_charge": -0.16, "iao_charge_in_the_clean_stack": 0.04}], "distances_across_the_defect_angstrom": {"Si70–Ge69": 2.49, "Si53–Ge69": 2.49, "Ge54–Ge69": 2.53, "Si70–Si53": 3.7, "Si70–Ge54": 3.73, "Si53–Ge54": 3.74}, "new_bonds_angstrom": {"Si53–Ge69": 2.49, "Ge54–Ge69": 2.53, "Ge69–Si70": 2.49}, "broken_bonds_angstrom": {"Ge61–Ge69": 2.98, "Ge69–Ge77": 3.06, "Ge69–Si78": 3.23}, "largest_move_of_a_host_atom_angstrom": {"within 5 Å": 1.8, "beyond": 0.18}, "localised_orbitals": [{"eV": 0.81, "spin": "both", "filling": 1.0, "share_on_the_near_atoms": 0.46, "largest_shares": {"Ge61": 0.14, "Ge69": 0.08, "Si68": 0.06, "Si70": 0.06}}, {"eV": 1.08, "spin": "both", "filling": 1.0, "share_on_the_near_atoms": 0.51, "largest_shares": {"Ge69": 0.11, "Ge77": 0.11, "Si78": 0.06, "Ge54": 0.06}}, {"eV": 1.25, "spin": "both", "filling": 1.0, "share_on_the_near_atoms": 0.46, "largest_shares": {"Si78": 0.19, "Ge77": 0.1, "Ge50": 0.04, "Si72": 0.04}}], "included_correction_for_periodic_images_eV": 0.44, "near_atoms_angstrom": {"Ge69": [-0.38, -0.33, 0.33], "Si70": [1.23, 1.26, 1.37], "Ge54": [1.26, -1.37, -1.28], "Si53": [-1.36, 1.3, -1.28], "Ge61": [-2.43, -2.51, 0.34], "Ge77": [-2.52, -0.05, 2.5], "Si78": [-0.2, -2.71, 2.52], "Ge59": [2.69, 2.67, 0.06], "Si48": [-0.05, 2.7, -2.69], "Ge41": [2.74, -0.02, -2.69], "Si80": [-0.06, 2.68, 2.75], "Ge45": [-2.84, 0.0, -2.69], "Ge63": [-2.82, 2.71, 0.0], "Ge73": [2.72, 0.04, 2.82], "Si46": [0.0, -2.87, -2.68], "Ge57": [2.74, -2.82, 0.04], "Ge86": [1.24, -1.46, 4.06], "Si38": [1.36, 1.38, -4.06], "Si55": [-1.4, -4.11, -1.25], "Ge50": [-4.15, -1.47, -1.23], "Si72": [1.28, -4.18, 1.41], "Si66": [-4.19, 1.35, 1.44], "Si85": [-1.52, 1.45, 4.16], "Ge82": [-4.02, -1.29, 4.02], "Si68": [-4.09, -4.09, 1.31], "Si87": [-1.26, -4.18, 4.05]}}, "change of HSE06's formation energy in a cell of twice the area, eV": 0.16, "higher_forms_without_the_electronic_search": {"HSE06": [{"eV_higher": 0.04, "net_spin_moment_mu_B": 0, "new_bonds_angstrom": {"Si53–Si70": 2.37, "Ge54–Si70": 2.4, "Ge59–Ge73": 2.52, "Ge59–Si80": 2.47, "Ge69–Si70": 2.4}, "broken_bonds_angstrom": {"Si49–Ge59": 3.28, "Ge56–Ge59": 3.15, "Ge59–Ge67": 3.0, "Si70–Ge73": 3.8, "Si70–Si80": 3.68}}], "r²SCAN": [{"eV_higher": 0.08, "net_spin_moment_mu_B": 0, "new_bonds_angstrom": {"Si53–Ge54": 2.41, "Si53–Ge69": 2.42, "Si53–Si70": 2.37}, "broken_bonds_angstrom": {"Ge45–Si53": 3.18, "Si48–Si53": 3.27, "Si53–Ge63": 3.42}}]}}], "HSE06's levels beyond that range, without the electronic search, eV": {"+2/+1": -0.45}, "charges_tried_and_not_held": {"r²SCAN": {"+4": "a hole lay in the stack's own filled states, wholly or in part", "+3": "a hole lay in the stack's own filled states, wholly or in part"}}, "agreement_of_the_functionals": {"formation_energies_of_one_sign": "6 of 6"}, "levels_in_a_second_code_eV": {"about": "Single points in VASP 6.6.1, at 600 eV in r²SCAN and 450 eV in HSE06, on the same structures, in the lowest of the spins tried and with no test of where the charge lies, with the same correction, and lined up with our DFT code's band edges by the middle of the clean cell's gap.", "r²SCAN": {"+2/+1": -0.6, "+1/0": -0.19, "0/−1": 0.09, "−1/−2": 0.41, "−2/−3": 0.8, "−3/−4": 0.87}}, "run_times": ["r²SCAN relaxation in our DFT code (212 atoms): 49 s on 16 vCPUs (AMD EPYC).", "search of the defect's forms with the learned potential PET-MAD, 2 runs (211 atoms): 254 to 321 s each on 16 vCPUs (AMD EPYC).", "r²SCAN single point with a search for lower states in our DFT code (212 atoms): 142 s on 16 vCPUs (AMD EPYC).", "r²SCAN rough single points on the proposed forms in our DFT code, 3 runs (211 atoms): 114 to 121 s each on 16 vCPUs (AMD EPYC 9755).", "r²SCAN relaxation in our DFT code, 62 runs (211 atoms): 11 to 35 s each on one H100.", "relaxations with a learned potential, and not DFT, 14 runs (211 atoms): 4 to 12 s each on one shared H100.", "r²SCAN single point with a search for lower states in our DFT code, 7 runs (211 atoms): 11 to 25 s each on one H100.", "HSE06 relaxation in our DFT code (212 atoms): 384 s on 16 vCPUs (AMD EPYC).", "HSE06 single point with a search for lower states in our DFT code, 17 runs (211 to 212 atoms): 33 to 156 s each on one H100.", "HSE06 relaxation in our DFT code, 19 runs (211 to 423 atoms): 14 to 101 s each on one H100.", "HISS single point with a search for lower states in our DFT code, 6 runs (211 atoms): 47 to 89 s each on one H100.", "HISS single point with a search for lower states in our DFT code (212 atoms): 56 s on one H200.", "TASK single point with a search for lower states in our DFT code, 6 runs (211 atoms): 12 to 19 s each on one H100.", "TASK single point with a search for lower states in our DFT code (212 atoms): 108 s on 16 vCPUs (AMD EPYC).", "HSE06 relaxation in our DFT code (424 atoms): 531 s on 60 vCPUs (AMD EPYC)."]}